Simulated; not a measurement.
{"formula": "LuPdAs", "space_group": "P-62m", "property": "optical response and colour of a metal", "method": {"name": "r²SCAN", "program": "dft", "known_error": "In our tests on 21 metals, its reflectance near 633 nm missed the measured one by 4 percentage points in the median, but by 19 to 28 in copper, TiN and AuAl₂, and in an earlier test by 38 in VN."}, "notes": ["The spectrum is that of independent particles, without local fields or spin–orbit coupling. The free electrons' damping isn't calculated, but taken as 0.1 eV. The transitions between bands are smeared by 0.1 eV, and their lifetimes, which would smooth peaks and dips, are left out.", "A reflectance is a flat surface's at normal incidence, and the colour is that of its mirror reflection in daylight. They and ε are means over polarisations. The film is free-standing and has that mean ε, and the sunlight is AM1.5G. The sphere is far smaller than the wavelength, and a value for a range is a mean over photon energy."], "caution": "Some of these results are doubtful; see the notes after them.", "values": {"unscreened_plasma_energy_of_free_electrons_eV": null, "polarisation_of_plasmon_and_onset": "none, as they are those of the mean ε", "lowest_plasmon_eV": null, "interband_onset_eV": null, "reflectance_percent": {"450 nm": 44, "550 nm": 43, "633 nm": 48, "650 nm": 48}, "permittivity_at_633_nm": {"ε1": 10, "ε2": 19}, "interband_ε2": {"0.5 eV": 15, "0.75 eV": 8.4, "1 eV": 11, "1.25 eV": 11, "1.5 eV": 12, "2 eV": 18, "3 eV": 14, "5 eV": 9.3}, "colour_CIELAB": {"L*": 72, "a*": 3, "b*": 1, "C*": 3}, "sunlight_absorbed_by_an_opaque_piece_percent": 56, "daylight_through_a_10_nm_film_percent": 28, "width_of_hyperbolic_range_eV": 0.1, "absorption_of_a_small_sphere_in_water_um2_per_um3": {"400 to 700 nm": 11, "700 to 1350 nm": 3.0}, "mean_interband_ε2_from_800_to_2500_nm": 11}, "structure": {"cell": {"a": 6.979, "c": 3.921}, "sites": [["Lu", "3f", 0.4028, 0, 0], ["Pd", "3g", 0.7333, 0, 0.5], ["As", "1a", 0, 0, 0], ["As", "2d", "1/3", "2/3", 0.5]], "relaxed_in": "r²SCAN", "starting_structure": "a calculated one from the Open Quantum Materials Database"}, "ground_state": {"method": "r²SCAN", "program": "dft", "energy_above_hull_meV_per_atom": 27, "magnetic_order": "none"}, "notes_on_the_results": {"notes": ["In this method it is a semimetal, whose few free carriers depend on how the Fermi level is smeared. Their plasma energy comes out about 1.4 eV (1.1 across c and 1.8 along c), which is too rough to count as a value, and the plasmon gets none either.", "Up to 8 eV, the mean ε₂ of the transitions between bands has a local peak of 20 at 1.8 eV. It is already over 1 at 0.3 eV, the lowest energy that is looked at, so no onset is given.", "At 633 nm, depending on the polarisation, it reflects 48% across c and 46% along c, a contrast of 2 points.", "The absorption of a small sphere of it in water has no strong, clear peak between 0.5 and 5 eV, but rises to 47 μm² per μm³ by 5 eV. The sphere's plasmon needs ε₁ near −3.5 and a small ε₂.", "From 0.52 eV to 0.62 eV the crystal is hyperbolic: ε₁ is negative for one polarisation and positive for another, and in both larger in size than ε₂. The loss matters least at 0.56 eV, where ε is 17 + 8.0i across c and −20 + 19i along c. Its lower end is set by the negative ε₁, and just beyond it ε is −27 + 28i along c. Its upper end is set by the negative ε₁, and just beyond it ε is −12 + 12i along c.", "The remaining notes are on the crystal's structure and ground state.", "Another structure of this formula, one built by analogy with a form of TmPdAs, in space group Pnma, lies 12 meV per atom below the crystal."]}, "run_times": {"this_property": ["r²SCAN single point with independent-particle optics (9 atoms, 539 k-points, 79 empty bands): 88 min on 4 vCPUs (AMD EPYC)."]}}